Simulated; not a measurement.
{"formula": "YCrPt6", "space_group": "P4/mmm", "property": "magnetic ground state among collinear orders", "method": {"name": "r²SCAN", "program": "dft", "known_error": "On metals of V to Ni other than oxides and halides in our tests, it told rightly whether a magnet has a net moment or is an antiferromagnet in 82 of 96, made strong magnets' net moments 14% too large on average, and gave moments to 13 of 22 that have no magnetic order. Its competing phases and elements may have used any of our builds. Put on one zero, their energies agreed within 0.13 meV per atom in nine of ten, but about one magnetic run in fifty ended in another state."}, "notes": ["The moments are spins alone, and a site's is that within a sphere whose radius is about 0.4 of its atom's shortest bond.", "A label such as Pt2 counts that element's sites, in the structure's order.", "The values with spin–orbit coupling rest on a further run, with no atom moved and the spins started along c. All the others leave it out.", "r²SCAN puts the magnetic metals Cr, Fe and Co too low in energy beside many of their compounds, so one that has been made can seem unstable, most of all where that element is among its competing phases.", "Plain r²SCAN's moments in the antiferromagnetic metals that we tested were about right where the measured ones are large, but 1 to 2 μB too high where those are about 2 μB or less. Plain r²SCAN also gives moments, small or large, to many metals that have no magnetic order."], "caution": "Some of these results are doubtful; see the notes after them.", "values": {"magnetic_order": "antiferromagnetic", "kind_of_order_is_decided_in_this_method": true, "net_moment_μB_per_formula_unit": 0.0, "site_moments_μB": {"Cr": [3.24, -3.24], "Pt2": [0.06, -0.06]}, "with_spin_orbit": {"sizes_of_spin_moments_μB": {"Cr": 3.22}}, "without_it_on_the_same_k_points": {"sizes_of_spin_moments_μB": {"Cr": 3.24}}, "list_of_orders": [{"order": "the ground state's order (spins opposed in none of the Cr–Cr pairs at 4.00 Å and all at 8.04 Å)", "energy_meV_per_magnetic_atom": -35}, {"order": "spins opposed in all of the Cr–Cr pairs at 4.00 Å and all at 8.04 Å", "energy_meV_per_magnetic_atom": -0.1}, {"order": "parallel spins", "energy_meV_per_magnetic_atom": 0}, {"order": "spins opposed in half of the Cr–Cr pairs at 4.00 Å and none at 8.04 Å", "energy_meV_per_magnetic_atom": 5.8}]}, "structure": {"cell": {"a": 3.994, "c": 8.052}, "sites": [["Y", "1a", 0, 0, 0], ["Cr", "1b", 0, 0, 0.5], ["Pt", "1c", 0.5, 0.5, 0], ["Pt", "1d", 0.5, 0.5, 0.5], ["Pt", "4i", 0, 0.5, 0.2639]], "relaxed_in": "r²SCAN", "starting_structure": "a calculated one from the Alexandria database"}, "ground_state": {"method": "r²SCAN", "program": "dft", "energy_above_hull_meV_per_atom": 39}, "notes_on_the_results": {"notes": ["By their coarse meshes of k-points, the list's energies can be several meV off.", "Spins are parallel out to 7.99 Å, and opposed in all of the Cr–Cr pairs at 8.05 Å and in none at 8.93 Å. The spins form alternating (001) layers, 8.1 Å apart.", "This is the lowest state found from six collinear starts. The list's distances and energies, per Cr, are from rougher runs with fewer k-points, on the structure relaxed from parallel spins. With the two compared states relaxed and with the full k-points, this state lies 33 meV per Cr below parallel spins. The list leaves out further states, from +8.4 up."]}}